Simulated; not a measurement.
{"formula": "CaZnOS", "space_group": "P6_3mc", "property": "an insulator's gap by self-consistent GW, with excitons in the screening", "method": {"name": "QSGW with the vertex, starting from the crystal as relaxed in r²SCAN", "program": "VASP 6.6.1; our DFT code", "as_run": ["QSGW with the vertex, by VASP on top of our DFT code's G₀W₀, on the structure that r²SCAN relaxed in our DFT code, without spin–orbit coupling or phonons. Starting from HSE06, the levels and orbitals are iterated in both G and the screening, first plainly and then with the attraction between electrons and holes in the screening."], "by_quantity": ["band gap, least direct gap: QSGW with the vertex"], "in_general": "Quasiparticle self-consistent GW, with a vertex that adds the attraction between electrons and holes to its screening, and so removes most of plain QSGW's excess. A like method missed measured gaps by 0.3 eV on average over 101 crystals (Großmann and colleagues, 2025). Spin–orbit coupling and phonons, which both narrow gaps, are left out. Our DFT code calculates the first step and VASP the further cycles. Our own scripts extrapolate the first step in plane waves and k-points, add the cycles' change, corrected for their coarse mesh, and interpolate onto denser bands.", "caveats": ["The vertex's step is from 9 k-points, with 32 filled bands and 34 empty ones. The numerical error is about ±0.26 eV, its largest part from the vertex's bands and cycles."]}, "notes": ["QSGW with the vertex, by VASP on top of our DFT code's G₀W₀, on the structure that r²SCAN relaxed in our DFT code, without spin–orbit coupling or phonons. Starting from HSE06, the levels and orbitals are iterated in both G and the screening, first plainly and then with the attraction between electrons and holes in the screening.", "The attraction between electrons and holes makes the electrons screen more strongly, and that is what narrows the gap."], "values": {"band_gap_by_QSGW_with_the_vertex_in_eV": 4.83, "least_direct_gap_by_QSGW_with_the_vertex_in_eV": 4.83}, "structure": {"cell": {"a": 3.75, "c": 11.333}, "sites": [["Ca", "2b", "1/3", "2/3", 0], ["Zn", "2a", 0, 0, 0.229], ["O", "2a", 0, 0, 0.0616], ["S", "2b", "1/3", "2/3", 0.3107]], "relaxed_in": "r²SCAN", "starting_structure": "a calculated one from the Materials Project"}, "notes_on_the_results": {"notes": ["Band gap by QSGW with the vertex: 4.83 eV, direct, at Γ.", "Between the two edge states HSE06 gives a gap of 4.04 eV, one step of GW from it gives 4.81, QSGW gives 5.30 and QSGW with the vertex gives 4.83."], "on_the_method": {"uncertainty_of_the_calculation": {"band gap": "0.26 eV"}}}, "run_times": {"this_calculation": ["Our DFT code, G₀W₀@HSE06 quasiparticle energies with their ground state, 2 runs (8 atoms, 347 bands, 100 eV screening cutoff): 79 s (32 k-points) and 1.8 min (50 k-points) on 4 vCPUs (Intel Xeon).", "Our DFT code, G₀W₀@r²SCAN quasiparticle energies with their ground state, 4 runs (8 atoms, 4 k-points): from 9 s (347 bands, 100 eV screening cutoff) to 40 s (1,356 bands, 260 eV screening cutoff) on 4 vCPUs (Intel Xeon), summing to 83 s.", "Our DFT code, r²SCAN single point with band energies, 2 runs (8 atoms, 72 k-points): 6 s (bands at 12 k-points) and 8 s (bands at 2 k-points) on 4 vCPUs."]}}